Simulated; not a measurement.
{"formula": "Ba3CeTiS6", "space_group": "R-3c", "property": "magnetic ordering temperature, exchange couplings and magnons", "method": {"name": "r²SCAN linear response, with a classical Monte Carlo", "program": "The DFT code and UppASD 6.0.2", "known_error": "On insulators it came within a fifth of the measured ordering temperature for 10 of 16 in our first test, but within a quarter for only 3 of 11 in a second, where it gave 0.5 to 5 times the measured one."}, "notes": ["These values belong to the calculated collinear order, which may well not be the real one, and another order would have others.", "The spins are turned slightly, with all the electrons free to relax, and the energy is mapped on E = −Σ J e·e over pairs of unit vectors, so a positive J favours parallel spins.", "The response is on a k-mesh of 54 points, with 232 empty bands and a smearing of 0.05 eV.", "The Curie–Weiss temperature is much rougher than an ordering temperature, and can have the wrong sign where couplings compete.", "The remaining notes are on the crystal's structure and ground state.", "r²SCAN leaves the 4f electron of trivalent Ce at the Fermi level, which can make an insulator a metal. A partly filled 4f shell has several states in r²SCAN, and a calculation can end in one that is up to 0.1 eV per atom above the lowest.", "Beside the open 4f shell of trivalent Ce, Eu or Yb, the gap in r²SCAN+rVV10 usually opens at the 4f levels, and was 4 to 8 times too narrow in our tests on five oxides.", "r²SCAN+rVV10 can choose the wrong magnetic order, or give one to a crystal that really has none."], "caution": "Some of these results are doubtful; see the notes after them.", "structure": {"cell": {"a": 12.064, "c": 13.791}, "sites": [["Ba", "18e", 0.3735, 0, 0.25], ["Ce", "6a", 0, 0, 0.25], ["Ti", "6b", 0, 0, 0], ["S", "36f", 0.0249, 0.1805, 0.3919]], "relaxed_in": "r²SCAN+rVV10", "starting_structure": "a guess, made by putting other elements into another crystal's structure, and relaxing or resizing it with learned potentials"}, "values": {"curie_temperature_K": null}, "ground_state": {"method": "r²SCAN+rVV10", "program": "dft", "energy_above_hull_meV_per_atom": 0, "magnetic_order": "ferrimagnetic", "kind_of_order_is_decided_in_this_method": false}, "notes_on_the_results": {"notes": ["Because of the f moments of Ce, none of the figures below is given as a value.", "In this calculation it is an insulator, with a gap of 0.14 eV. That is judged on a k-mesh, between whose points so narrow a gap may close. Its spins are Ce 0.98 and Ti 0.87 μB, with what they induce around them. Spin–orbit coupling is left out, and the functional describes the f moments of Ce badly, so what follows may be far from the truth.", "The chief couplings in meV, each with the first atom's number of such neighbours and how their spins lie: Ce–Ti −0.9 (1 at 3.45 Å, opposed), −0.6 (1 at 3.45 Å, parallel), +0.05 (3 at 7.06 Å, parallel), +0.02 (3 at 7.06 Å, opposed); Ce–Ce −0.36 (2 at 6.90 Å, parallel); Ti–Ti −9.5 (2 at 6.90 Å, opposed), +0.09 (6 at 7.33 Å, opposed), +0.15 (3 at 8.35 Å, parallel), +0.04 (3 at 8.35 Å, parallel).", "All of one atom's couplings add up to: Ce −0.25, Ti +19.4 meV. In such a sum each counts as positive where it favours this order. The model fades them out between 7 and 14 Å, and each sum is of the faded ones, though the chief couplings are given whole. Pairs that the crystal's symmetry relates have different couplings in this order, which no Heisenberg model on a rigid lattice would give. The couplings are therefore averaged, and then add up to: Ce −0.67, Ti +18.9 meV. In the model, parallel spins lie 9.9 meV per spin above this order, with the structure held.", "Cooled in UppASD, the model ends in a spiral or canted state, 0.47 meV per spin below this order. That gain is 9.3% of the cooled state's energy. In that state the Ce–Ti pairs at 3.45 Å that are parallel in this order have a mean cosine of −0.05, and the Ce–Ti pairs at 3.45 Å that are opposed in this order have a mean cosine of −0.05. That is for the averaged couplings. With those that were calculated, a small turn lowers this order's energy.", "In a classical Monte Carlo (UppASD) the cooled state orders at 5.1 K, against 73 K in mean field. That state isn't the collinear order that was calculated. Couplings from small turns may not hold so far from the calculated order, so they suggest only that turning some spins would lower it. Its couplings of over a twentieth of the strongest join the spins only into chains. The Monte Carlo's figure then rests on what little holds the order together, and on the shape of the sample that was simulated, so it isn't given as a value. Whether and where the real crystal orders would also depend on quantum fluctuations and on the anisotropy, which is left out. The Curie–Weiss temperature is −37 K for these classical spins. In a ferrimagnet the Curie–Weiss temperature describes only the susceptibility far above the transition, and says little about the transition itself.", "With the same couplings, quantum spins that all had one S would have mean-field and Curie–Weiss temperatures (S + 1)/S times as large as these classical ones. But the model's moments differ in size, and if the real spins do too, no such factor holds.", "The remaining notes are on the crystal's structure and ground state.", "The magnetic order is undecided, since the lowest states are too close to rank with confidence."]}, "run_times": {"this_property": ["r²SCAN single point (22 atoms, 32 k-points, spin-polarised, light settings): 14 s on 16 vCPUs (Intel Xeon).", "r²SCAN single point with exchange couplings (22 atoms, 54 k-points, spin-polarised): 9.4 min on 16 vCPUs (Intel Xeon).", "UppASD, classical Heisenberg Monte Carlo temperature scan with the model's ground state (4 spins and 172 couplings per cell, supercells of some thousands of spins): 34 s on 16 vCPUs (AMD EPYC).", "Together these used 2.7 vCPU-hours."]}}